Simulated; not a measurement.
{"formula": "MoMn2B4", "space_group": "Immm", "property": "orbital make-up of the electronic states", "method": {"name": "r²SCAN, with Löwdin's projections of the states", "program": "our DFT code", "known_error": "In our tests on 61 crystals, our DFT code and VASP agreed within 0.05 eV on a centre and 1 point on a share nine times in ten, but another choice of orbitals often changes a share by 10 to 60% of itself, and typically moves a centre by 0.1 eV, or by 0.3 for an early metal's d and 0.7 for a metal's p."}, "notes": ["Our DFT code projects the states on free atoms' orbitals, made orthogonal by Löwdin's method, and our own script averages over energy, so counts and shares are approximate.", "A shell's centre is the mean energy of the middle 80% of its filled states, over all its element's atoms, and its marks are the means around their 10% and 90% points. Its count includes its share of the bonds, so a formally empty shell has one too.", "Energies are from the Fermi level, and states are counted down to −12 eV, or −17 for Mo 4d and B 2p. A shell may have gaps between its marks, so its centre is a mean and needn't be a level. Weight in a distant band can pull a mark far out, and the centre too.", "Densities of states are of both spins, and are converged to about 5%, except beside narrow peaks and in dips. Those at the Fermi level are averaged over about 0.1 eV, so beside a steep edge they take in its tail.", "The rest of the states lies in shells that aren't named, such as most elements' outer s, or in no orbital, as between the atoms. Most metals' empty p shells aren't projected on, so their neighbours' counts and shares take in part of that weight.", "The remaining notes are on the crystal's structure and ground state.", "r²SCAN can give a metal moments that are too large, or that the real one lacks, and can choose the wrong order."], "values": {"filled_shells": {"Mo 4d": {"electrons_per_atom": 5.1, "centre_eV": -4.67, "lower_mark_eV": -10.0, "upper_mark_eV": -1.1}, "Mn 3d": {"electrons_per_atom": 5.8, "centre_eV": -2.86, "lower_mark_eV": -5.7, "upper_mark_eV": -0.9}, "B 2p": {"electrons_per_atom": 2.6, "centre_eV": -5.99, "lower_mark_eV": -10.6, "upper_mark_eV": -2.8}}, "states_at_the_fermi_level_per_eV_per_atom": 0.32, "mean_states_per_eV_per_atom_in_ranges_from_the_fermi_level": {"−1.5 to 0 eV": 0.35, "−0.3 to 0 eV": 0.3, "0 to 0.3 eV": 0.36, "0 to 1.5 eV": 0.48}, "shares_at_the_fermi_level_percent": {"Mn 3d": 57, "Mo 4d": 26, "B 2p": 14, "the rest": 3}, "states_at_the_fermi_level_per_eV_per_atom_of_its_element": {"Mo 4d": 0.57, "Mn 3d": 0.64, "B 2p": 0.077}}, "structure": {"cell": {"a": 3.006, "b": 3.084, "c": 12.892}, "sites": [["Mo", "2a", 0, 0, 0], ["Mn", "4j", 0.5, 0, 0.1867], ["B", "4i", 0, 0, 0.4288], ["B", "4j", 0.5, 0, 0.3542]], "relaxed_in": "r²SCAN", "starting_structure": "a calculated one from the Materials Project"}, "ground_state": {"method": "r²SCAN", "program": "our DFT code", "energy_above_hull_meV_per_atom": 12, "magnetic_order": "ferromagnetic"}, "notes_on_the_results": {"notes": ["Within 1.5 eV of the Fermi level the density of states, per eV and atom and averaged over about 0.1 eV, is highest (0.64) at −1.35 eV. It stays above half of that from −2.53 to −1.02 eV. Within 1.5 eV of the Fermi level it is lowest (0.24) at −0.55 eV."]}, "run_times": {"this_property": ["Our DFT code, r²SCAN single point with density of states (7 atoms, 12×12×12 k-mesh, 22×22×22 k-mesh for the density of states, spin-polarised): 66 s on 16 vCPUs (Intel Xeon)."]}}